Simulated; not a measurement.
{"formula": "SrPd2Bi", "space_group": "R-3m", "property": "relaxed structure and formation energy", "method": {"name": "r²SCAN+rVV10", "program": "dft"}, "notes": ["A learned potential took the relaxation's first steps, and DFT finished it. No distortion of lower symmetry was looked for, except any that an order of spins or orbitals brings, so the crystal may be unstable against one.", "The values with spin–orbit coupling rest on a further run, with no atom moved. All the others leave it out. In our tests on four compounds of Pb, formation energies lay 0.12 eV per atom below measured enthalpies on average without the coupling, and 0.03 below with it.", "The hull is built from a list of measured and predicted phases of these elements, in the same method. Most of those were relaxed by a learned potential and then loosely by DFT, which in a few left the potential's cell as it was.", "In our tests the cohesive energies of 22 transition metals missed by 0.4 eV per atom on average, and a compound carries its elements' errors in proportion.", "Without spin–orbit coupling, which lowers free atoms of Tl, Pb, Bi and Po, the cohesive energy is too high.", "The states at the Fermi level are averaged over about 0.1 eV.", "The formation energy is relative to fcc Sr (ferromagnetic in r²SCAN+rVV10, unlike the real metal; the moments lower that metal by about 8 meV per Sr atom), fcc Pd (ferromagnetic in r²SCAN+rVV10, unlike the real metal; the moments lower that metal by about 10 meV per Pd atom) and rhombohedral Bi."], "structure": {"cell": {"a": 4.718, "c": 15.21}, "sites": [["Sr", "3a", 0, 0, 0], ["Pd", "6c", 0, 0, 0.2008], ["Bi", "3b", 0, 0, 0.5]], "relaxed_in": "r²SCAN+rVV10", "before_relaxation": {"source": "a calculated one from the Alexandria database", "space_group": "R-3m", "cell": {"a": 4.788, "c": 15.491}, "sites": [["Sr", "3a", 0, 0, 0], ["Pd", "6c", 0, 0, 0.2012], ["Bi", "3b", 0, 0, 0.5]]}}, "values": {"formation_energy_eV_per_atom": -0.604, "energy_above_hull_meV_per_atom": 73, "cohesive_energy_eV_per_atom": 3.95, "band_gap_eV": 0.0, "states_at_fermi_level_per_eV_per_atom": 0.53, "unenhanced_sommerfeld_coefficient_mJ_per_K2_per_mol_of_atoms": 1.26, "density_g_per_cm3": 8.66, "volume_Å3_per_atom": 24.43, "magnetic_order": "none", "formation_energy_with_spin_orbit_eV_per_atom": -0.567, "band_gap_with_spin_orbit_eV": 0.0, "states_at_fermi_level_with_spin_orbit_per_eV_per_atom": 0.59, "dimensions_of_bonding": 3, "is_polar": false, "nearest_neighbours_Å": {"Pd–Bi": 2.77, "Sr–Pd": 3.05}, "neighbours": {"Sr": "8 Pd (2 at 3.05 and 6 at 3.39 Å) and 6 Bi at 3.72 Å", "Pd": "3 Bi at 2.77 Å, 3 Pd at 2.92 Å and 4 Sr (1 at 3.05 and 3 at 3.39 Å)", "Bi": "6 Pd at 2.77 Å and 6 Sr at 3.72 Å [distorted icosahedron]"}, "lowest_mixture_of_other_formulas": [{"formula": "SrPdBi", "space_group": "Pnma", "share_of_atoms": 0.469, "formation_energy_eV_per_atom": -0.833, "structure_is_by_analogy": true}, {"formula": "Sr2Pd9Bi3", "space_group": "Cmcm", "share_of_atoms": 0.438, "formation_energy_eV_per_atom": -0.483, "structure_is_from": "Alexandria"}, {"formula": "SrPd2", "space_group": "Fd-3m", "share_of_atoms": 0.094, "formation_energy_eV_per_atom": -0.652, "structure_is_from": "the Materials Project"}], "energy_above_that_mixture_meV_per_atom": 58}, "notes_on_the_results": {"notes": ["The crystal lies 73 meV per atom above another structure of this formula, one built by analogy with a form of SrPd₂Ge, in space group Pna2_1. That structure has a formation energy of −0.677 eV per atom and 23.1 Å³ per atom, and is listed with 16 atoms in its primitive cell. On its own mesh of k-points, that structure's gap is zero in r²SCAN+rVV10.", "No lower state came from starting with parallel spins."], "on_the_method": {"known_error": "On compounds with a large volume per atom in our tests, it missed measured formation enthalpies by 0.06 eV per atom and volumes by 1.7% on average. Its competing phases and elements may have used any of our builds. Put on one zero, their energies agreed within 0.13 meV per atom in nine of ten, but about one magnetic run in fifty ended in another state."}}, "run_times": {"relaxation_and_ground_state": ["The learned potential PET-MAD, first guess at the structure, which DFT may not use (4 atoms): 11 s on 4 vCPUs (AMD EPYC).", "r²SCAN+rVV10 single point, 4 runs (4 atoms): from 6 s to 14 s (both of those: 432 k-points, spin-polarised, light settings) on 4 vCPUs, summing to 39 s.", "r²SCAN+rVV10 relaxation (4 atoms, 432 k-points, 6 steps): 9 s on 4 vCPUs (AMD EPYC).", "r²SCAN+rVV10 relaxation (4 atoms, 2,646 k-points, 5 steps): 23 s on 16 vCPUs (Intel Xeon).", "r²SCAN+rVV10 single point with band energies (4 atoms, 675 k-points, bands at 278 k-points): 58 s on 4 vCPUs (Intel Xeon).", "r²SCAN+rVV10 single point with density of states (4 atoms, 1,600 k-points): 52 s on 4 vCPUs (Intel Xeon).", "r²SCAN+rVV10+SOC single point with density of states (4 atoms, 1,600 k-points): 21 s on 16 vCPUs (Intel Xeon).", "Together these used 23 vCPU-minutes."]}}